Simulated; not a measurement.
{"formula": "Mn2FeZn", "space_group": "P4mm", "property": "magnetocrystalline anisotropy and orbital moments", "method": {"name": "r²SCAN with spin–orbit coupling, in the projected form, by second variation, summed by tetrahedra", "program": "dft", "known_error": "On 20 ferromagnetic metals in our tests, given their measured structures and orders, it had the measured easy direction for 16 and the anisotropy constant within a factor of two for 10, but another order can reverse its sign. r²SCAN has no unique form for spins that can tilt. On 60 random magnets with small cells, in the DFT code but with smearing, older PAW data and coarser k-meshes, the spin–orbit part in its multicollinear form, which we trust less, differed from the projected form's by a median of 21%, and had the other sign for 6. In the projected form, second variation came within 10% of self-consistent runs for 56 of the 58 of those that had both."}, "notes": ["The anisotropy is for 0 K, and includes the dipolar energy. We haven't tested the orbital moments against measurements.", "The remaining notes are on the crystal's structure and ground state.", "r²SCAN puts the magnetic metals Cr, Fe and Co too low in energy beside many of their compounds, so one that has been made can seem unstable, most of all where that element is among its competing phases.", "r²SCAN can give a metal moments that are too large, or that the real one lacks, and can choose the wrong order.", "r²SCAN's large moments on Mn made several metals' volumes over 5% too large in our tests."], "structure": {"cell": {"a": 2.673, "c": 7.603}, "sites": [["Mn", "1a", 0, 0, 0], ["Mn", "1b", 0.5, 0.5, 0.2606], ["Fe", "1a", 0, 0, 0.5055], ["Zn", "1b", 0.5, 0.5, 0.7472]], "relaxed_in": "r²SCAN", "starting_structure": "a calculated one from the Alexandria database"}, "values": {"anisotropy_constant_MJ_per_m3": -1.9, "anisotropy_energy_meV_per_magnetic_atom": -0.21, "easy_plane_at_right_angles_to": "c", "direction_is_clear_of_the_k_point_error": true, "orbital_moments_μB": {"spins along c": {"Mn1": 0.005, "Mn2": 0.003, "Fe": 0.048, "Zn": -0.002}, "spins along a": {"Mn1": 0.007, "Mn2": 0.006, "Fe": 0.054, "Zn": -0.003}}}, "ground_state": {"method": "r²SCAN", "program": "dft", "energy_above_hull_meV_per_atom": 79, "magnetic_order": "antiferromagnetic"}, "notes_on_the_results": {"notes": ["In the calculated order, spins are parallel out to 2.67 Å, and opposed in all of the Mn1–Mn2 pairs at 2.74 Å and in none of the Fe–Mn1 pairs at 3.76 Å. An element's sites are numbered as they come in the structure. The real crystal's pattern can be another.", "Spin–orbit coupling is added to the collinear state by second variation. In r²SCAN the spin moments within atomic spheres are Mn1 ±3.72, Mn2 ±3.60, Fe ±2.92, Zn ±0.10 μB. The magnetic atoms are taken to be those of Mn1, Mn2 and Fe.", "The spins lie in the plane at right angles to c. Along c they cost 0.215 meV per magnetic atom more, so K = −1.90 MJ/m³, to within about 0.02 from the k-points and how they are summed.", "In meV per magnetic atom, the energy along a less that along c is made of +0.005 from spin–orbit coupling in second variation with smearing, −0.001 from removing the smearing and −0.219 from the dipolar fields between the atoms (without a sample's shape). Half the change in each element's spin–orbit energy is Mn +0.008, Fe −0.007, Zn +0.005. That splits what two elements cause together equally between them, and would add up to the first part if second order were exact.", "Orbital moments are means over a site's atoms, projected on orthogonalised (Löwdin) atomic orbitals, in second variation, and positive where parallel to the atom's spin.", "The dipolar part is summed over the spin density of the run without spin–orbit coupling. It leaves out each atom's field on itself, taking an atom to be all the points that lie nearest to it. With touching spheres as the atoms, it would be −0.218 meV per magnetic atom, in place of −0.219.", "In its projected form, r²SCAN sees the spin density only along the direction that is being tested, so a tilt of the spins away from that direction has no exchange field.", "The finest k-mesh has 3,200 points. The directions' energies are summed on it by tetrahedra, which have no smearing but converge more slowly with the k-mesh. The density, the spin and orbital moments and the elements' shares have a Gaussian smearing of 0.1 eV. The PAW data and the cutoff, of 561 eV, are the defaults of the DFT code."]}, "run_times": {"this_property": ["r²SCAN single point (8 atoms, 400 k-points, spin-polarised): 59 s on 4 vCPUs (Intel Xeon).", "NumPy and SciPy, dipolar sum over the spin density: 12 s on 4 vCPUs (Intel Xeon).", "r²SCAN single point with force-theorem magnetic anisotropy, continued from the converged state (8 atoms, 400 k-points, 3,200-point k-mesh for the non-self-consistent bands, spin-polarised): 21 min on 4 vCPUs (Intel Xeon).", "Together these used 89 vCPU-minutes."]}}